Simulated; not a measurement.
{"formula": "Na5InCl8", "space_group": "Cmmm", "property": "Bader charges", "method": {"name": "r²SCAN+rVV10, with Bader's analysis of the density", "program": "our DFT code", "known_error": "In our tests on over 100 crystals, our DFT code's and VASP's mean charges of an element differed by 0.01 e in the median, and by about 0.3 e at most, in perchlorates, where our DFT code's match a calculation with all the electrons."}, "notes": ["Sites are numbered by element in the order of the structure's list, and are given only where an element's atoms differ by 0.05 e or more.", "A Bader charge is not an oxidation state: in a salt it's usually smaller, and in an alloy it also counts how the atoms share the space.", "Our own script averages the atoms' charges, and gives any maximum of the density on a bond between two like atoms of a non-metal or metalloid to those atoms.", "The remaining notes are on the crystal's structure and ground state.", "The gap of a halide in r²SCAN+rVV10 is typically 25 to 35% too narrow, by our tests."], "structure": {"cell": {"a": 7.794, "b": 11.107, "c": 7.891}, "sites": [["Na", "2a", 0, 0, 0], ["Na", "8m", 0.25, 0.25, 0.2402], ["In", "2d", 0, 0, 0.5], ["Cl", "4i", 0, 0.2452, 0], ["Cl", "4j", 0, 0.2312, 0.5], ["Cl", "8o", 0.2291, 0, 0.2743]], "relaxed_in": "r²SCAN+rVV10", "starting_structure": "a calculated one, made by putting other elements into a structure from the Materials Project or the Crystallography Open Database and relaxing it with the learned potential PET-OMat"}, "values": {"mean_charges_e": {"Na": 0.88, "In": 1.73, "Cl": -0.77}, "charges_of_unlike_sites_e": {"Cl1": -0.87, "Cl2": -0.75, "Cl3": -0.72}, "mean_basin_volumes_Å3": {"Na": 9.1, "In": 13.5, "Cl": 34.4}}, "ground_state": {"method": "r²SCAN+rVV10", "program": "our DFT code", "energy_above_hull_meV_per_atom": 3, "magnetic_order": "none"}, "notes_on_the_results": {"notes": ["The basins leave out 2% of the cell, where the density is under 0.001 electrons per bohr³."]}, "run_times": {"this_property": ["Our DFT code, r²SCAN+rVV10 single point with Bader charges (14 atoms, 128 k-points): 45 s on 4 vCPUs (Intel Xeon)."]}}